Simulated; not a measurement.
{"material": "PdSb on CdS(10-10)", "family": "metallic compounds on III–V and II–VI semiconductors", "design": {"semiconductor": "CdS", "face": "(10-10)", "contact": "PdSb"}, "name": "PdSb on CdS(10-10)", "semiconductor": "CdS", "semiconductor_face": "(10-10)", "contact": "PdSb", "contact_structure": "relaxed from COD 1538673", "contact_space_group": "P6_3/mmc", "spin": "none, so any magnetic order is left out", "terminating_element": null, "segregated_element": null, "method": "Periodic cells of alternating semiconductor and contact, each with two interfaces and its own orientation of the contact, which takes the strain. The learned potential PET-MAD chose each cell's endings and arrangement. Our DFT code then relaxed all but the semiconductor's middle in r²SCAN (PAW, 480 eV). A barrier joins r²SCAN's Fermi level to the bulk's HSE06 band edges through the electrostatic potential in that middle, with spin–orbit coupling in the valence edge. It and the interface energy are means of the cell's two interfaces. The interface energy is against the bulk semiconductor and the strained contact, whose strain energy is the learned potential's, at the chemical potentials given, which are in the middle of any range that is left free, and against the pure element for any added atoms. That with no reservoir has each cell at the potentials that favour it least, of those that the two crystals allow. A relaxation has settled once its forces are under 0.12 eV/Å and the next step promises under 0.03 eV, or once they are under 0.35 eV/Å and two steps have gained under 0.03 eV.", "check_against_measurements": {"summary": "This method failed its comparison with measurements on such contacts. Against 47 published barriers of cleanly laid contacts on III–V crystals, nearly all pure metals and two on an antimony-covered face, it was 0.30 eV off (root mean square), and 0.19 eV too low on average. The difference between two contacts on one crystal was 0.22 eV off, which is worse than the 0.17 eV of predicting none, though the difference between two semiconductors under one metal did beat that. These compounds, the ordered alloys and interface energies are unchecked. So these values are this method's, and aren't known to be a real contact's.", "properties": {}}, "notes": ["with one cell, the barrier is that of the arrangement found, and another search could give a different one", "every interface is clean and at 0 K; the search lets the outer 3 to 4 Å of each crystal mix, which for a reactive metal can take up most or all of the contact, as that may be only 11 Å thick", "the search is short and can miss the lowest arrangement, and the barriers have no image lowering or band bending", "the k-mesh is shifted to leave out the zone's centre, so states at a band's very edge aren't sampled; a negative barrier means that the Fermi level lies in the band, and its size is rough", "VASP supplied the band edges' small steps from the k-mesh to the true extrema, and the spin–orbit shift", "the comparison with measurements above has no II–VI crystal; in a separate one, electron barriers on ZnS, ZnTe and CdTe were nearly 0.4 eV too low"], "electron_barrier_eV": 0.62, "hole_barrier_eV": 1.54, "hse06_band_gap_eV": 2.16, "interface_energy_J_per_m2": 0.59, "interface_energy_with_no_reservoir_J_per_m2": 0.59, "values_are": "means over the cells", "cells_without_a_result": 0, "barrier_standard_error_eV": 0.14, "barrier_standard_error_is": "from the 0.14 eV by which such a contact's cells usually scatter", "chemical_potentials_against_the_elements_eV": {"Cd": -0.81, "S": -0.81, "Pd": -0.44, "Sb": -0.44}, "cells": [{"contact_face": "(0001)", "contact_strains_percent": [1.5, -4.8], "area_angstrom2": 56.5, "formula": "Cd28Pd20S28Sb20", "electron_barrier_eV": 0.62, "hole_barrier_eV": 1.54, "interface_energy_J_per_m2": 0.59, "k_mesh": [4, 4, 1], "largest_force_eV_per_angstrom": 0.082, "relaxation_settled": true, "thickest_mixed_layer_angstrom": 0.0, "contact_atoms": 40, "contact_atoms_over_3.6_angstrom_from_the_semiconductors": 32, "structure_from_the_learned_potential": {"lattice_angstrom": [[4.17, 6.778, 0.0], [-4.17, 6.778, 0.0], [0.014, -6.744, 40.461]], "species": ["Pd", "Pd", "Pd", "Pd", "Sb", "Sb", "Sb", "Sb", "Pd", "Pd", "Cd", "Cd", "S", "S", "S", "S", "Cd", "Cd", "Cd", "Cd", "S", "S", "Cd", "S", "Cd", "S", "Cd", "S", "Cd", "S", "Cd", "S", "Cd", "S", "Cd", "S", "Cd", "S", "Cd", "S", "Cd", "S", "Cd", "S", "Cd", "S", "Cd", "S", "Cd", "S", "Cd", "S", "Cd", "S", "S", "S", "Cd", "Cd", "Cd", "Cd", "S", "S", "S", "S", "Cd", "Cd", "Pd", "Pd", "Sb", "Sb", "Sb", "Sb", "Pd", "Pd", "Pd", "Pd", "Sb", "Sb", "Sb", "Sb", "Pd", "Pd", "Pd", "Pd", "Sb", "Sb", "Sb", "Sb", "Pd", "Pd", "Pd", "Pd", "Sb", "Sb", "Sb", "Sb"], "cartesian_positions_angstrom": [[-0.007, 9.324, -15.998], [-0.007, 2.546, -15.998], [2.08, 6.124, -15.788], [-2.09, 6.124, -15.788], [-2.091, 3.716, -14.602], [2.079, 3.716, -14.602], [-0.006, 0.367, -14.412], [-0.006, 7.145, -14.412], [-0.007, 2.841, -13.262], [-0.007, 9.619, -13.262], [-0.007, 6.856, -11.516], [-0.007, 0.079, -11.516], [-0.003, 11.023, -11.358], [-0.002, 4.245, -11.358], [-2.092, 7.6, -10.258], [2.078, 7.599, -10.258], [2.083, 3.39, -10.186], [-2.088, 3.39, -10.186], [-2.089, 6.772, -7.831], [2.082, 6.772, -7.831], [2.084, 4.22, -7.788], [-2.086, 4.22, -7.788], [-0.002, 3.382, -6.604], [-0.004, 0.826, -6.634], [-0.002, 10.16, -6.604], [-0.004, 7.603, -6.634], [0.0, 0.003, -4.214], [0.0, 11.004, -4.214], [0.0, 6.781, -4.214], [0.0, 4.226, -4.214], [2.085, 3.392, -3.01], [-2.085, 7.615, -3.01], [-2.085, 3.392, -3.01], [2.085, 7.615, -3.01], [-2.085, 6.781, -0.602], [-2.085, 4.226, -0.602], [2.085, 6.781, -0.602], [2.085, 4.226, -0.602], [0.0, 10.169, 0.602], [0.0, 7.615, 0.602], [0.0, 3.392, 0.602], [0.0, 0.837, 0.602], [0.0, 6.781, 3.01], [0.0, 4.226, 3.01], [0.0, 0.003, 3.01], [0.0, 11.004, 3.01], [-2.085, 3.392, 4.214], [2.085, 7.615, 4.214], [2.085, 3.392, 4.214], [-2.085, 7.615, 4.214], [2.086, 6.768, 6.602], [2.088, 4.212, 6.636], [-2.083, 6.768, 6.602], [-2.082, 4.212, 6.636], [0.001, 7.608, 7.786], [0.001, 0.83, 7.786], [0.003, 3.381, 7.832], [0.003, 10.158, 7.832], [0.002, -0.001, 10.182], [0.003, 6.777, 10.182], [0.002, 4.21, 10.258], [0.002, 10.988, 10.257], [2.087, 7.64, 11.351], [-2.083, 7.639, 11.35], [-2.084, 3.468, 11.515], [2.086, 3.467, 11.514], [2.089, 6.254, 13.265], [-2.082, 6.254, 13.265], [2.088, 3.781, 14.41], [-2.083, 3.781, 14.411], [0.004, 7.132, 14.605], [0.004, 0.354, 14.605], [0.004, 9.541, 15.795], [0.004, 2.763, 15.795], [-2.083, 5.962, 16.0], [2.087, 5.962, 16.0], [-2.078, 8.386, 17.251], [0.005, 4.97, 17.428], [0.005, 11.748, 17.428], [2.092, 8.386, 17.251], [0.007, 2.61, 18.754], [-2.08, 6.105, 18.822], [2.09, 6.105, 18.822], [0.007, 9.387, 18.754], [2.092, 3.734, 20.186], [0.005, 7.123, 20.278], [0.005, 0.345, 20.278], [-2.078, 3.734, 20.186], [0.006, 2.714, 21.642], [-2.079, 5.998, 21.71], [2.092, 5.998, 21.71], [0.006, 9.491, 21.642], [-2.077, 8.36, 23.037], [0.009, 5.0, 23.208], [0.009, 11.778, 23.208], [2.093, 8.36, 23.037]]}, "structure_relaxed_in_r2scan": {"lattice_angstrom": [[4.17, 6.778, 0.0], [-4.17, 6.778, 0.0], [0.011, -6.759, 40.459]], "species": ["Pd", "Pd", "Pd", "Pd", "Sb", "Sb", "Sb", "Sb", "Pd", "Pd", "Cd", "Cd", "S", "S", "S", "S", "Cd", "Cd", "Cd", "Cd", "S", "S", "Cd", "S", "Cd", "S", "Cd", "S", "Cd", "S", "Cd", "S", "Cd", "S", "Cd", "S", "Cd", "S", "Cd", "S", "Cd", "S", "Cd", "S", "Cd", "S", "Cd", "S", "Cd", "S", "Cd", "S", "Cd", "S", "S", "S", "Cd", "Cd", "Cd", "Cd", "S", "S", "S", "S", "Cd", "Cd", "Pd", "Pd", "Sb", "Sb", "Sb", "Sb", "Pd", "Pd", "Pd", "Pd", "Sb", "Sb", "Sb", "Sb", "Pd", "Pd", "Pd", "Pd", "Sb", "Sb", "Sb", "Sb", "Pd", "Pd", "Pd", "Pd", "Sb", "Sb", "Sb", "Sb"], "cartesian_positions_angstrom": [[-0.006, 9.376, -15.989], [-0.006, 2.598, -15.989], [2.079, 6.139, -15.825], [-2.092, 6.139, -15.825], [-2.091, 3.73, -14.564], [2.079, 3.73, -14.564], [-0.006, 0.38, -14.45], [-0.006, 7.157, -14.45], [-0.006, 2.779, -13.222], [-0.005, 9.557, -13.222], [-0.006, 6.845, -11.545], [-0.006, 0.067, -11.545], [-0.004, 11.021, -11.334], [-0.004, 4.243, -11.334], [-2.09, 7.601, -10.264], [2.08, 7.601, -10.264], [2.081, 3.384, -10.171], [-2.089, 3.384, -10.171], [-2.088, 6.763, -7.849], [2.083, 6.763, -7.849], [2.084, 4.213, -7.772], [-2.087, 4.213, -7.772], [-0.002, 3.363, -6.602], [-0.003, 0.816, -6.634], [-0.002, 10.14, -6.602], [-0.003, 7.593, -6.634], [0.0, 0.003, -4.214], [0.0, 11.004, -4.214], [0.0, 6.781, -4.214], [0.0, 4.226, -4.214], [2.085, 3.392, -3.01], [-2.085, 7.615, -3.01], [-2.085, 3.392, -3.01], [2.085, 7.615, -3.01], [-2.085, 6.781, -0.602], [-2.085, 4.226, -0.602], [2.085, 6.781, -0.602], [2.085, 4.226, -0.602], [0.0, 10.169, 0.602], [0.0, 7.615, 0.602], [0.0, 3.392, 0.602], [0.0, 0.837, 0.602], [0.0, 6.781, 3.01], [0.0, 4.226, 3.01], [0.0, 0.003, 3.01], [0.0, 11.004, 3.01], [-2.085, 3.392, 4.214], [2.085, 7.615, 4.214], [2.085, 3.392, 4.214], [-2.085, 7.615, 4.214], [2.087, 6.752, 6.602], [2.087, 4.206, 6.633], [-2.084, 6.752, 6.602], [-2.083, 4.206, 6.633], [0.001, 7.604, 7.77], [0.001, 0.826, 7.77], [0.002, 3.376, 7.849], [0.002, 10.154, 7.849], [0.002, -0.001, 10.169], [0.002, 6.777, 10.169], [0.002, 4.217, 10.264], [0.002, 10.994, 10.264], [2.087, 7.641, 11.329], [-2.083, 7.64, 11.329], [-2.083, 3.465, 11.546], [2.088, 3.464, 11.546], [2.089, 6.191, 13.226], [-2.081, 6.191, 13.226], [2.089, 3.789, 14.452], [-2.081, 3.789, 14.452], [0.004, 7.142, 14.569], [0.004, 0.364, 14.569], [0.004, 9.55, 15.827], [0.004, 2.772, 15.827], [-2.082, 6.007, 15.992], [2.088, 6.007, 15.992], [-2.081, 8.381, 17.231], [0.004, 4.99, 17.384], [0.004, 11.768, 17.384], [2.09, 8.381, 17.231], [0.004, 2.578, 18.739], [-2.08, 6.142, 18.841], [2.09, 6.142, 18.841], [0.004, 9.356, 18.739], [2.09, 3.751, 20.135], [0.005, 7.139, 20.328], [0.005, 0.362, 20.328], [-2.08, 3.751, 20.135], [0.005, 2.752, 21.622], [-2.08, 5.968, 21.724], [2.091, 5.968, 21.724], [0.005, 9.53, 21.622], [-2.08, 8.377, 23.081], [0.005, 4.99, 23.231], [0.006, 11.768, 23.231], [2.09, 8.377, 23.081]]}}], "notes_on_the_results": {"notes": ["the calculated gap is 0.2 to 0.4 eV narrower than the measured one"]}, "run_times": ["structure search with the learned potential PET-MAD (96 atoms): 777 s on 16 vCPUs (AMD EPYC).", "r²SCAN relaxation in our DFT code (96 atoms): 93 s on 16 vCPUs (AMD EPYC).", "r²SCAN single point in our DFT code (96 atoms): 306 s on 16 vCPUs (AMD EPYC)."]}